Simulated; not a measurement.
{"formula": "InSb", "space_group": "P6_3mc", "property": "thermal expansion", "method": {"name": "the quasi-harmonic approximation to first order (Grüneisen's relation), by finite displacements in r²SCAN+rVV10", "program": "The DFT code for the forces and stresses, with our own scripts for the phonons and their sums", "known_error": "In our test of r²SCAN on 31 insulators without moments, mostly simple and all bonded in three dimensions, the mean coefficient near 300 K was typically 9% from the measured one, and nine in ten were within 20%, while the seven whose axes were compared, all uniaxial, were typically 1 × 10⁻⁶/K off along an axis and 4 at worst, which a crystal that expands more may exceed."}, "notes": ["The phonons are frozen waves at 14 special wavevectors, in supercells of up to 24 atoms, with the crystal pulled and pushed by up to 0.8%.", "The modes and the stiffness are kept as at 0 K, so above 300 K a real crystal's coefficient usually rises further than these do.", "The full quasi-harmonic approximation, which lets the crystal soften as it swells and here, as a simplification, takes each frequency as a straight line in the strain, is no surer than the first order.", "The listed modes are at the volume of 0 K, and their Grüneisen parameters are for pressure from all sides. A single mode's is less sure than a group's, above all at a low frequency.", "Left out are defects, melting and other changes of phase, and any anharmonicity beyond the modes' shift with strain.", "A mean coefficient is over the directions, and at one temperature unless a range is named. The bulk moduli are Reuss's bound. Those at 0 and 300 K are the static lattice's at those temperatures' volumes, so they have only the softening that comes from swelling. The modes are grouped by frequency, and their Grüneisen parameters are weighted by heat capacity. Those, the thermal pressures and any compliances are at the volume of 0 K with zero-point motion, and the mean coefficient is the thermal pressure over three times the modulus there.", "Wavevectors q are in the reciprocal axes of the conventional cell.", "The values leave out spin–orbit coupling.", "The remaining notes are on the crystal's structure and ground state.", "A real form can lie above another if it is made at high pressure or temperature. DFT can also misrank two forms, as r²SCAN puts rutile above anatase, and hcp Co above bcc.", "With spin–orbit coupling a gap in r²SCAN+rVV10 is usually too narrow, so it needn't be nearer the real one than the gap without."], "caution": "The crystal's structure or ground state is in some doubt; see the notes after the results.", "structure": {"cell": {"a": 4.597, "c": 7.575}, "sites": [["In", "2b", "1/3", "2/3", 0], ["Sb", "2b", "1/3", "2/3", 0.3737]], "relaxed_in": "r²SCAN+rVV10", "starting_structure": "a calculated one from the Materials Project"}, "values": {"mean_linear_expansion_at_300_K_1e-6_per_K": 5.0, "expansion_by_axis_at_300_K_1e-6_per_K": {"a": 4.8, "b": 4.8, "c": 5.4}, "thermal_pressure_by_axis_at_300_K_MPa_per_K": {"a": 0.66, "b": 0.66, "c": 0.72}, "compliances_at_0_K_per_TPa": {"S11 + S12": 10.2, "S13": -2.64, "S33": 12.4}, "mean_linear_expansion_by_temperature_1e-6_per_K": {"100 K": 2.7, "200 K": 4.6, "300 K": 5.0, "400 K": 5.2, "500 K": 5.3, "700 K": 5.3, "1000 K": 5.4, "1300 K": 5.4}, "mean_linear_expansion_from_300_to_1000_K_1e-6_per_K": 5.3, "fully_quasi_harmonic_expansion_at_300_K_1e-6_per_K": 5.2, "mean_gruneisen_parameter_at_300_K": 0.59, "mean_frequency_by_third_of_the_modes_cm-1": {"lowest": 44, "middle": 133, "highest": 176}, "gruneisen_parameter_by_third_of_the_modes": {"lowest": -0.9, "middle": 1.2, "highest": 1.5}, "part_of_mean_expansion_by_third_of_the_modes_1e-6_per_K": {"lowest": -2.7, "middle": 3.5, "highest": 4.2}, "thermal_pressure_at_300_K_MPa_per_K": 0.68, "zero_point_swelling_percent_of_volume": 0.25, "volume_at_300_K_Å3_per_atom": 34.84, "density_at_300_K_g_per_cm3": 5.64, "static_bulk_modulus_GPa": 46, "bulk_modulus_at_0_K_GPa": 45, "bulk_modulus_at_300_K_GPa": 45, "heat_capacity_at_constant_pressure_at_300_K_J_per_K_mol_atoms": 24.2, "specific_heat_at_300_K_J_per_g_K": 0.205, "calculated_wavevectors": [{"at": "q = (0, 0, 1/6)", "percent_of_zone": 1.9, "modes_as_cm-1_and_gruneisen_parameter": [[12, -0.3], [12, -0.3], [29, 1.4], [30, -2.7], [30, -2.7], [122, 0.8], [164, 1.6], [172, 1.54], [172, 1.54], [177, 1.31], [177, 1.31], [185, 1.41]]}, {"at": "A", "percent_of_zone": 0.9, "modes_as_cm-1_and_gruneisen_parameter": [[28, -1.2], [28, -1.2], [28, -1.2], [28, -1.2], [83, 1.2], [83, 1.2], [174, 1.43], [174, 1.43], [174, 1.43], [174, 1.43], [179, 1.33], [179, 1.33]]}, {"at": "q = (1/6, 0, 1/6)", "percent_of_zone": 11.1, "modes_as_cm-1_and_gruneisen_parameter": [[26, -0.5], [28, -0.2], [37, -1.8], [50, -0.2], [56, 1.1], [113, 1.0], [157, 1.6], [171, 1.57], [174, 1.45], [176, 1.37], [178, 1.51], [185, 1.23]]}, {"at": "q = (1/6, 0, 1/2)", "percent_of_zone": 5.6, "modes_as_cm-1_and_gruneisen_parameter": [[36, -0.9], [36, -0.9], [46, -0.1], [46, -0.1], [84, 1.2], [84, 1.2], [169, 1.5], [169, 1.5], [173, 1.48], [173, 1.48], [180, 1.31], [180, 1.31]]}, {"at": "q = (1/3, 0, 1/6)", "percent_of_zone": 11.1, "modes_as_cm-1_and_gruneisen_parameter": [[32, -1.8], [39, -2.5], [39, -0.8], [58, -0.5], [95, 1.1], [124, 1.2], [147, 1.4], [171, 1.65], [171, 1.48], [175, 1.47], [176, 1.42], [180, 1.53]]}, {"at": "q = (1/3, 0, 1/2)", "percent_of_zone": 5.6, "modes_as_cm-1_and_gruneisen_parameter": [[39, -1.7], [39, -1.7], [44, -0.9], [44, -0.9], [111, 1.1], [111, 1.1], [164, 1.4], [164, 1.4], [172, 1.57], [172, 1.57], [177, 1.47], [177, 1.47]]}, {"at": "q = (1/2, 0, 1/6)", "percent_of_zone": 5.6, "modes_as_cm-1_and_gruneisen_parameter": [[33, -2.5], [37, -3.4], [48, -0.5], [53, -0.9], [114, 0.9], [130, 1.4], [148, 1.2], [161, 1.5], [171, 1.68], [175, 1.51], [177, 1.54], [177, 1.69]]}, {"at": "L", "percent_of_zone": 2.8, "modes_as_cm-1_and_gruneisen_parameter": [[38, -2.3], [38, -2.3], [39, -1.9], [39, -1.9], [130, 0.9], [130, 0.9], [157, 1.6], [157, 1.6], [172, 1.61], [172, 1.61], [175, 1.56], [175, 1.56]]}, {"at": "q = (1/6, 1/6, 1/6)", "percent_of_zone": 11.1, "modes_as_cm-1_and_gruneisen_parameter": [[35, -0.8], [42, -0.2], [48, -1.0], [57, -0.5], [80, 1.2], [116, 1.2], [149, 1.5], [169, 1.6], [174, 1.51], [175, 1.54], [179, 1.52], [179, 1.29]]}, {"at": "q = (1/6, 1/6, 1/2)", "percent_of_zone": 5.6, "modes_as_cm-1_and_gruneisen_parameter": [[45, -0.7], [45, -0.7], [48, -0.5], [48, -0.5], [99, 1.2], [99, 1.2], [165, 1.4], [165, 1.4], [172, 1.59], [172, 1.59], [178, 1.41], [178, 1.41]]}, {"at": "q = (1/3, 1/6, 1/6)", "percent_of_zone": 22.2, "modes_as_cm-1_and_gruneisen_parameter": [[45, -0.7], [49, -0.6], [51, -1.1], [55, -0.6], [105, 1.1], [127, 1.2], [140, 1.4], [160, 1.4], [174, 1.61], [175, 1.62], [176, 1.64], [179, 1.52]]}, {"at": "q = (1/3, 1/6, 1/2)", "percent_of_zone": 11.1, "modes_as_cm-1_and_gruneisen_parameter": [[38, -1.9], [38, -1.9], [52, -0.7], [52, -0.7], [122, 1.0], [122, 1.0], [156, 1.4], [156, 1.4], [172, 1.63], [172, 1.63], [176, 1.58], [176, 1.58]]}, {"at": "q = (1/3, 1/3, 1/6)", "percent_of_zone": 3.7, "modes_as_cm-1_and_gruneisen_parameter": [[51, -0.7], [51, -0.7], [57, -0.8], [58, -0.3], [117, 1.2], [117, 1.2], [145, 1.4], [145, 1.4], [174, 1.65], [174, 1.65], [177, 1.69], [180, 1.53]]}, {"at": "H", "percent_of_zone": 1.9, "modes_as_cm-1_and_gruneisen_parameter": [[36, -2.5], [36, -2.5], [59, -0.4], [59, -0.4], [130, 1.0], [130, 1.0], [146, 1.6], [146, 1.6], [171, 1.66], [171, 1.66], [177, 1.63], [177, 1.63]]}]}, "measured": ["Measured on InSb (F-43m): Grüneisen parameter 0.5 (298 K).", "Measured on InSb (F-43m): Grüneisen parameter 0.56 (high-temperature value, thermal expansion).", "Measured on InSb (zincblende, F-43m): bulk modulus 47 GPa.", "Measured on InSb (cubic, F-43m): density 5.775 g/cm³ (300 K).", "Measured on InSb (F-43m): density 5.78 g/cm³ (300 K).", "Measured on InSb (F-43m): density 5.789 g/cm³ (single crystal, 293 K).", "Measured on InSb (F-43m): heat capacity 49.5 J/(mol K) (298.15 K).", "Measured on InSb (zincblende, F-43m): heat capacity 49.2 J/(mol K) (300 K).", "Measured on InSb (sphalerite, F-43m): heat capacity 49.4 J/(mol K) (298.2 K).", "Measured on InSb (F-43m): linear thermal expansion coefficient 5.04 10⁻⁶/K (300 K, handbook value).", "Measured on InSb (F-43m): linear thermal expansion coefficient 5.37 10⁻⁶/K (295 K).", "Measured on InSb (F-43m): linear thermal expansion coefficient 4.9 10⁻⁶/K (293 to 333 K).", "Measured on InSb (zincblende, F-43m): linear thermal expansion coefficient 4.9 10⁻⁶/K (300 K).", "Measured on InSb (F-43m): linear thermal expansion coefficient 4.89 10⁻⁶/K (270 K).", "Measured on InSb (sphalerite, F-43m): linear thermal expansion coefficient 4.67 10⁻⁶/K (298 K).", "Measured on InSb (F-43m): volume 33.85 Å³/atom (diffraction).", "Measured on InSb (F-43m): volume 34.12 Å³/atom (diffraction)."], "ground_state": {"method": "r²SCAN+rVV10", "program": "dft", "energy_above_hull_meV_per_atom": 9, "magnetic_order": "none"}, "notes_on_the_results": {"notes": ["As a check, a set that samples the zone more coarsely (4 special wavevectors, in supercells of up to 16 atoms) gives a mean coefficient of 4.7 × 10⁻⁶/K and a mean Grüneisen parameter of 0.56, both at 300 K. Along an axis the two sets' coefficients differ by up to 0.3 × 10⁻⁶/K. Both sets were chosen by the learned potentials PET-OMAD and PET-MAD, which give 5.0 and 6.9 × 10⁻⁶/K for the mean coefficient at 300 K, on structures that the potentials relaxed and DFT didn't.", "In the coarser set of wavevectors, the Grüneisen parameters of the groups of modes differ by up to 0.13, and their mean frequencies by up to 1%.", "Modes with a negative Grüneisen parameter, which stiffen as the crystal swells, take 2.9 × 10⁻⁶/K from the mean coefficient, which is 36% of what the rest adds. In the coarser set that share is 40%. They lie at 41 cm⁻¹ on average, with 55% of their kinetic energy on In.", "In DFT the crystal has no imaginary mode at the wavevectors that were calculated for these numbers, near the volume that zero-point motion gives it. The electrons are smeared by 0.25 eV, which can hide an instability that comes from states near the Fermi level. The crystal is stable throughout the zone in the learned potentials PET-OMAD, PET-MAD and PET-OMat, on structures that the potentials relaxed and DFT didn't.", "A separate calculation of its harmonic spectrum, by frozen waves, found no imaginary mode at its own wavevectors.", "The remaining notes are on the crystal's structure and ground state.", "The crystal lies 9 meV per atom above another structure of this formula, a measured one (COD 9008853) in space group F-43m.", "In r²SCAN+rVV10, a gap as narrow as this crystal's is often half the real one, or less."]}, "run_times": {"this_property": ["The learned potential PET-OMAD, relaxation, and quasi-harmonic phonons in supercells (4-atom unit cell): 82 s on 4 vCPUs (AMD EPYC).", "The learned potential PET-MAD, relaxation, and quasi-harmonic phonons in supercells (4-atom unit cell): 1.9 min on 4 vCPUs (AMD EPYC).", "The learned potential PET-OMat, relaxation, and quasi-harmonic phonons in supercells (4-atom unit cell): 55 s on 4 vCPUs (AMD EPYC).", "r²SCAN+rVV10 single point, 12 runs (4 atoms, 1,352 k-points): 20 to 29 s each on 4 vCPUs (AMD EPYC), summing to 4.8 min.", "r²SCAN+rVV10 single point, 344 runs: from 7 s (8 atoms, 112 k-points) to 55 s (24 atoms, 60 k-points) on 16 vCPUs (AMD EPYC), summing to 2.8 h.", "Together these used 45 vCPU-hours."]}}